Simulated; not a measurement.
{"formula": "C13H14Cl2N4OZn", "space_group": "P2/c", "property": "refractive index and optical absorption", "method": {"name": "r²SCAN+rVV10 by independent particles, moved to HSE06's gap, without excitons, local fields, phonons or spin–orbit coupling", "program": "dft", "known_error": "In our tests on 54 crystals with direct gaps over 1.2 eV, it missed the refractive index measured below the gap by 3% on average, while Abbe numbers were about a quarter too high, and absorption near the edge was often only half the measured."}, "notes": ["Local fields would lower the index and the absorption most for light polarised perpendicular to its chains.", "Coordinates of k are in the reciprocal axes of the conventional cell.", "The remaining notes are on the crystal's structure and ground state.", "The gap in r²SCAN+rVV10 is typically 20 to 30% too narrow, by our tests."], "structure": {"cell": {"a": 12.149, "b": 4.562, "c": 15.003, "beta": 122.18}, "sites": [["Zn", "2e", 0, 0.0278, 0.25], ["C", "2f", 0.5, 0.3362, 0.25], ["C", "4g", 0.1724, 0.367, 0.4446], ["C", "4g", 0.242, 0.3596, 0.3283], ["C", "4g", 0.2688, 0.4346, 0.0104], ["C", "4g", 0.2724, 0.3248, 0.1067], ["C", "4g", 0.3402, 0.4423, 0.8889], ["C", "4g", 0.3528, 0.3362, 0.9807], ["O", "2f", 0.5, 0.6099, 0.25], ["N", "4g", 0.1585, 0.2689, 0.3551], ["N", "4g", 0.3916, 0.18, 0.1835], ["H", "4g", 0.1027, 0.2855, 0.4629], ["H", "4g", 0.1923, 0.1703, 0.0823], ["H", "4g", 0.2268, 0.2686, 0.2561], ["H", "4g", 0.2532, 0.4913, 0.6433], ["H", "4g", 0.4039, 0.3702, 0.8631], ["H", "4g", 0.3978, -0.0423, 0.1868], ["H", "4g", 0.4279, 0.1778, 0.0295], ["Cl", "4g", 0.0599, 0.1756, 0.6463]], "relaxed_in": "r²SCAN+rVV10", "starting_structure": "a measured one from the Crystallography Open Database"}, "values": {"refractive_index_at_long_wavelengths": 1.75, "electronic_permittivity": 3.07, "refractive_index_at_589_nm": 1.79, "refractive_index_at_589_nm_by_polarisation": {"along b": 1.72, "at 52° from a": 1.77, "at 20° from c": 1.87}, "birefringence_at_long_wavelengths": 0.136, "birefringence_at_589_nm": 0.156, "abbe_number": 29, "onset_of_direct_absorption_at_1_per_μm_eV": 4.63, "onset_above_band_gap_eV": 0.02, "onset_of_direct_absorption_at_10_per_μm_eV": 4.77, "direct_absorption_at_589_nm_per_μm": 0, "efficiency_of_an_ideal_solar_cell_0.5_μm_thick_by_direct_absorption_percent": 0.0}, "ground_state": {"method": "r²SCAN+rVV10", "program": "dft", "energy_above_hull_meV_per_atom": 174, "magnetic_order": "none"}, "notes_on_the_results": {"notes": ["Every transition is moved up by 0.98 eV, which makes the least direct gap 4.62 eV, as in HSE06. That is also its band gap, to within 0.02 eV.", "The transition across r²SCAN+rVV10's least direct gap, at a point near k = (0, 0.06, 0), is forbidden or nearly so: its Kane energy 2|p|²/m is under 0.01 eV. The first transition at that point whose mean Kane energy is 1 eV or more lies 0.94 eV higher.", "Some polarisation reaches 1 per μm at 4.62 eV, and at 4.93 eV all of them do, a spread of 0.31 eV. The first polarisation lies at 24° from a and the last along b, 90° apart.", "Up to 12 eV, the mean ε₂, smoothed by 0.1 eV, has peaks of 1.6 at 5.1 eV, 3.3 at 6.8 eV, 2.2 at 7.6 eV and 1.6 at 8.9 eV.", "The onsets share the error of HSE06's gap. In our tests on crystals other than halides to which it gave 4 to 6 eV, HSE06 missed 14 measured band gaps by 0.4 eV on average, nearly always too narrow, and 28 edges of absorption by as much, either way.", "The remaining notes are on the crystal's structure and ground state.", "Its volume ends 5% smaller than in the measured structure from which it began. The calculation leaves out thermal and zero-point expansion."]}, "run_times": {"this_property": ["HSE06 single point with band energies (70 atoms, 12 k-points, bands at 8 k-points): 36 s on 32 vCPUs (AMD EPYC).", "r²SCAN+rVV10 single point with independent-particle optics (70 atoms, 24 k-points, 12-point k-mesh for the optics, 288 bands, k·p interpolation between the k-points): 55 s on 16 vCPUs (AMD EPYC).", "r²SCAN+rVV10 single point with independent-particle optics (70 atoms, 24 k-points, 1 k-point for the optics, 106 empty bands): 42 s on 16 vCPUs (AMD EPYC).", "Together these used 45 vCPU-minutes."]}}